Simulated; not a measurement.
{"formula": "K3LiU3S8", "space_group": "R-3m", "property": "orbital make-up of the electronic states", "method": {"name": "r²SCAN+rVV10, with Löwdin's projections of the states", "program": "our DFT code", "known_error": "In our tests on 61 crystals, our DFT code and VASP agreed within 0.05 eV on a centre and 1 point on a share nine times in ten, but another choice of orbitals often changes a share by 10 to 60% of itself, and typically moves a centre by 0.1 eV, or by 0.3 for an early metal's d and 0.7 for a metal's p."}, "notes": ["Our DFT code projects the states on free atoms' orbitals, made orthogonal by Löwdin's method, and our own script averages over energy, so counts and shares are approximate.", "A shell's centre is the mean energy of the middle 80% of its filled states, over all its element's atoms, and its marks are the means around their 10% and 90% points. Its count includes its share of the bonds, so a formally empty shell has one too.", "Energies are from the valence-band top, and states are counted down to −12 eV, or −17 for K 3p, U 6d and S 3p. A shell may have gaps between its marks, so its centre is a mean and needn't be a level. Weight in a distant band can pull a mark far out, and the centre too.", "In reality the 5f states of U are much changed by spin–orbit coupling and by correlation, which are left out, so their figures are only a rough guide.", "The shares of the highest filled and the lowest empty state are means over any states that are degenerate with them. Those within 0.3 eV can differ, since a flatter band nearby can outweigh that state.", "The rest of the states lies in shells that aren't named, such as most elements' outer s, or in no orbital, as between the atoms. Most metals' empty p shells aren't projected on, so their neighbours' counts and shares take in part of that weight.", "The d shell of U is wide enough to take in part of the neighbours' states, so its weight in the filled states can be too high.", "The remaining notes are on the crystal's structure and ground state.", "A partly filled 5f shell has several states in r²SCAN, and a calculation can end in one that is up to 0.1 eV per atom above the lowest, with another gap and another ranking of the magnetic orders.", "The ground state's moments on uranium are the spins alone, without the orbital moments that spin–orbit coupling brings. The real moments on uranium, and their order, may be quite different, or they may vanish.", "r²SCAN puts the filled 5f levels of uranium too high and the empty ones too low, so the real gap may be much wider than r²SCAN's.", "r²SCAN+rVV10 can choose the wrong magnetic order, or give one to a crystal that really has none."], "caution": "The crystal's structure or ground state is in some doubt; see the notes after the results.", "values": {"filled_shells": {"K 3p": {"electrons_per_atom": 6.0, "centre_eV": -14.3, "lower_mark_eV": -14.5, "upper_mark_eV": -14.1}, "U 6d": {"electrons_per_atom": 2.4, "centre_eV": null, "lower_mark_eV": null, "upper_mark_eV": -2.4}, "U 5f": {"electrons_per_atom": 2.9, "centre_eV": -0.99, "lower_mark_eV": -2.8, "upper_mark_eV": -0.1}, "S 3p": {"electrons_per_atom": 4.7, "centre_eV": -2.88, "lower_mark_eV": -4.1, "upper_mark_eV": -1.8}}, "shares_within_0.3_eV_of_the_valence_band_top_percent": {"U 5f": 84, "U 6d": 7, "S 3p": 7, "the rest": 2}, "shares_within_0.3_eV_of_the_conduction_band_bottom_percent": {"U 5f": 80, "U 6d": 8, "S 3p": 8, "the rest": 3}, "shares_of_the_highest_filled_state_percent": {"U 5f": 92, "S 3p": 6, "the rest": 2}, "shares_of_the_lowest_empty_state_percent": {"U 5f": 86, "U 6d": 8, "S 3p": 3, "the rest": 2}, "other_spins_edge_below_the_valence_band_top_eV": 1.39, "other_spins_edge_above_the_conduction_band_bottom_eV": 0.89, "top_and_bottom_have_opposite_spins": false}, "structure": {"cell": {"a": 8.027, "c": 21.756}, "sites": [["K", "9d", 0.5, 0, 0.5], ["Li", "3a", 0, 0, 0], ["U", "9e", 0.5, 0, 0], ["S", "6c", 0, 0, 0.2642], ["S", "18h", 0.1609, 0.8391, 0.6013]], "relaxed_in": "r²SCAN+rVV10", "starting_structure": "a calculated one from the Alexandria database"}, "ground_state": {"method": "r²SCAN+rVV10", "program": "our DFT code", "energy_above_hull_meV_per_atom": 33, "magnetic_order": "ferromagnetic", "kind_of_order_is_decided_in_this_method": false}, "notes_on_the_results": {"notes": ["Part of U 6d lies far down, among the s bands, which pull its lower mark down to −12.6 eV, and can pull its centre too, which comes out at −4.90 eV, so neither is given as a value.", "The highest energy at which K 3p holds most of the states is −14.17 eV, and the next band begins 0.50 eV above that.", "The remaining notes are on the crystal's structure and ground state.", "The magnetic order is undecided, since the lowest states are too close to rank with confidence."]}, "run_times": {"this_property": ["Our DFT code, r²SCAN+rVV10 single point with density of states (15 atoms, 5×5×5 k-mesh, 9×9×9 k-mesh for the density of states, spin-polarised): 1.8 min on 16 vCPUs (Intel Xeon)."]}}